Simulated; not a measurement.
{"material": "amorphous SiO₂/largely crystalline HfO₂ with an oxide layer of 50% Al and 50% Dy, at 3.6×10¹⁴ cations/cm²", "family": "thinner and thicker dipole layers between amorphous silica and largely crystalline hafnia", "design": {"dopant": "Al", "codopant": "Dy", "share": 50, "cations": 4}, "added_cations_1e14_per_cm2": {"Al": 1.81, "Dy": 1.81}, "method": "Learned potentials made this structure. NEP89 quenched the two films, and PET-MAD relaxed them, and then, with every mass set to 25 u, melted the middle of the stack at 5000 K, held it at 3200 K for 4.5 ps, cooled it to 1400 K in 9 ps and then to 100 K, and relaxed it. r²SCAN in our DFT code at 500 eV (PAW, Γ point, dipole correction) then relaxed it for up to 12 steps, towards 0.12 eV/Å. Atoms tagged 0 stayed where the potentials put them, and those tagged 2 moved as one body. The undoped stacks' and crystalline oxides' values were calculated beforehand in our DFT code, with the same PAW files. A threshold shift is the vacuum step of a blank, which is the same stack with a layer of HfO₂, less this stack's. The learned potential is poor for open 4f shells, so it melted Y in place of Dy, and only the DFT relaxation tells the two apart. There Dy is trivalent, with its 4f electrons held in the core, so their levels are left out of the gap. The blank's layer has as many cations as this one. What HSE06 adds to the blank is taken from a blank with eight. No cell was tested for whether bonds still join the silica to the hafnia.", "check_against_measurements": "At this dose the method failed its check. With La, Al and Y, mean shifts from the blank were 0.165 V off, where predicting no shift gives 0.166, though the three came out in the measured order. From the stack with no layer, which wasn't the check's zero, they were 0.05 V off. The measured values were interpolated or scaled from other doses, and the other elements and quantities are unchecked at this one. Measured with Al alone, in other stacks: +40 mV for each 10¹⁴/cm² (Suarez-Segovia et al., IEEE Electron Device Letters), and +0.12 V for 0.56 nm of its oxide (Zheng et al., IEEE Transactions on Electron Devices, 2022). Measured with Dy alone, in other stacks: about −0.25 V from a 1 nm cap, of which an unknown share reached the interface (Van Elshocht et al., Journal of Vacuum Science and Technology B 27, 209, 2009).", "limits": "There is no silicon channel, gate metal or fixed charge, and the layer was put at the interface by hand. The potentials have no explicit long-range electrostatics. PET-MAD's energies favour large dipoles more than r²SCAN's do, so it probably exaggerates differences between layers. The slab's free faces can set its gap. The melt's height is fixed by an assumed volume for each oxide, which the added thickness mostly repeats.", "note": "This is one small glass. Its step scatters from glass to glass by 0.6 to 1.2 V, depending on the layer, so only the mean of many is a prediction. A state's shares are as our DFT code divides it among the atoms, and another division would give other shares.", "caution": "Some of these results are doubtful; see the notes after them.", "zero_of_the_shifts": "The blank only adds HfO₂ to HfO₂, which should shift nothing, yet its vacuum step lies 0.21 ± 0.05 V from that of the stack with no layer, for an unknown cause. So the zero of these shifts is unsure by about that much, and those from the blank were mostly more negative than the measured ones. This layer's mean shift is negative from the blank and positive from the stack with no layer, so the calculation doesn't show which way it moves a threshold.", "threshold_shift_of_all_cells_V": {"mean": -0.112, "standard_error": 0.088, "cells": 124, "mean_from_the_stack_with_no_layer": 0.103}, "r2SCAN": {"vacuum_step_hafnia_less_silica_eV": -2.221, "slab_gap_eV": 3.4, "highest_filled_state_shares": {"Si": 0.03, "O": 0.95, "Hf": 0.0, "Al": 0.0, "Dy": 0.02}, "lowest_empty_state_shares": {"Si": 0.01, "O": 0.42, "Hf": 0.57, "Al": 0.0, "Dy": 0.0}, "threshold_shift_V": 0.9, "largest_force_left_eV_per_angstrom": 0.114, "dopants": {"Al": {"effective_coordination_number": 4.11, "oxygen_bond_angstrom": 1.786, "share_of_its_oxygens_on_Si": 0.89, "share_of_its_oxygens_on_Hf": 0.11}, "Dy": {"effective_coordination_number": 4.64, "oxygen_bond_angstrom": 2.252, "share_of_its_oxygens_on_Si": 0.73, "share_of_its_oxygens_on_Hf": 0.45}}, "Si_O_Si_bridges": 40, "oxygens_on_one_Si": 18, "O_O_bonds": 0}, "structure_from_the_learned_potentials": {"cell_angstrom": [10.5, 10.5, 28.0], "elements": "Si Si O O O O Si Si O Si Si Si O O Si O O O O O Si Si Si O Si Si O O Si Si O Si O O O O O Si Si O O O O O O O O O O O Si O Si O O O Si O O O Si O O O O O O O O Si Si O O O O O Hf Hf Hf O O O Hf O O O O O Hf O Hf O Hf O O O O Hf O O Hf O Hf Hf Hf O O Hf Hf O Hf O O O O O Hf O O O O O Hf Hf Hf O Hf O Hf O O O O O O Hf O O O O O Hf O Hf O O Al O O O Dy Dy Al O", "tags": "1110111010001000001010101001111100010000111001100100101001011110011001011121111112121222212121211222122211121122221211122121211222111122222211211111111111", "positions_angstrom": [[2.992, 0.188, 14.822], [8.126, 1.068, 9.345], [2.01, 5.8, 9.76], [2.651, 1.291, 7.364], [3.111, 9.17, 14.11], [6.432, 9.904, 12.291], [2.764, 8.372, 12.74], [8.625, 1.405, 6.254], [6.718, 4.47, 11.522], [2.862, 2.906, 7.294], [1.826, 6.92, 8.647], [10.411, 3.842, 6.204], [5.038, 5.994, 15.012], [6.499, 3.457, 7.528], [7.624, 4.631, 7.572], [4.256, 3.054, 6.373], [7.015, 5.874, 6.748], [8.949, 10.359, 5.832], [3.266, 6.822, 12.809], [7.37, 8.236, 5.706], [0.2, 0.646, 11.152], [3.783, 0.12, 7.401], [2.532, 4.268, 10.078], [3.461, 9.398, 6.37], [7.189, 8.476, 11.982], [7.291, 8.768, 8.912], [8.755, 1.414, 7.897], [4.534, 0.687, 14.742], [8.791, 2.756, 14.464], [7.79, 3.97, 10.47], [9.641, 1.438, 15.024], [10.077, 8.42, 13.366], [2.096, 7.242, 5.501], [6.136, 8.044, 8.022], [7.091, 1.838, 5.768], [1.034, 4.824, 12.333], [9.135, 4.276, 7.117], [0.604, 6.722, 5.988], [6.324, 7.329, 6.558], [3.176, 3.6, 8.753], [2.401, 0.257, 16.35], [0.156, 2.007, 12.122], [7.508, 2.384, 10.041], [7.843, 4.937, 9.135], [9.776, 2.42, 5.622], [7.242, 8.098, 10.4], [1.613, 8.386, 9.358], [1.421, 3.504, 6.787], [3.222, 7.095, 7.824], [9.276, 4.036, 11.103], [3.409, 7.758, 6.346], [8.639, 8.682, 7.953], [0.234, 3.637, 11.618], [4.869, 7.239, 5.837], [3.172, 9.136, 11.381], [10.0, 7.893, 5.723], [8.78, 8.806, 6.304], [1.536, 0.342, 10.278], [7.026, 10.352, 9.16], [3.619, 4.33, 11.23], [4.817, 4.442, 15.55], [1.134, 7.91, 12.796], [1.193, 3.368, 10.317], [5.224, 0.85, 7.177], [3.758, 9.966, 8.862], [9.744, 3.874, 13.824], [3.473, 4.287, 16.491], [0.204, 5.249, 5.368], [0.657, 6.54, 7.606], [2.542, 9.598, 9.925], [5.748, 2.313, 6.656], [9.377, 0.535, 10.251], [0.969, 5.85, 18.935], [6.288, 2.618, 19.002], [7.956, 2.464, 22.627], [0.11, 10.115, 12.42], [7.601, 3.036, 17.456], [4.591, 3.983, 18.494], [4.508, 7.735, 18.521], [3.928, 9.847, 18.437], [7.08, 9.494, 15.019], [2.706, 5.968, 22.621], [9.889, 5.446, 15.275], [10.397, 2.466, 22.57], [5.84, 4.143, 16.863], [7.958, 5.962, 22.622], [2.699, 9.467, 22.624], [10.351, 7.719, 20.613], [9.102, 7.716, 22.2], [1.918, 1.004, 13.983], [6.515, 9.463, 21.1], [9.265, 2.272, 18.067], [9.103, 0.713, 22.202], [0.098, 6.827, 16.717], [7.628, 4.21, 20.81], [7.919, 6.49, 15.813], [4.973, 3.618, 14.221], [3.849, 0.715, 22.2], [5.101, 0.714, 20.615], [7.63, 0.711, 20.814], [2.327, 0.679, 18.253], [5.102, 7.713, 20.613], [3.849, 7.716, 22.197], [3.852, 4.216, 22.201], [7.716, 6.793, 17.832], [6.364, 9.394, 19.019], [0.562, 4.306, 16.728], [1.266, 5.968, 21.094], [6.407, 7.446, 15.004], [2.48, 7.681, 17.596], [6.516, 5.962, 21.099], [7.629, 7.715, 20.812], [5.101, 4.214, 20.617], [10.353, 0.715, 20.614], [7.541, 1.997, 13.756], [10.398, 5.968, 22.567], [2.062, 5.772, 16.913], [6.968, 1.064, 16.978], [1.331, 2.427, 18.946], [2.379, 7.719, 20.806], [2.38, 0.718, 20.808], [1.134, 9.652, 18.926], [6.514, 2.461, 21.1], [6.293, 0.49, 13.905], [1.263, 9.468, 21.094], [8.965, 8.443, 17.912], [5.55, 0.608, 18.494], [10.393, 9.468, 22.569], [1.266, 2.467, 21.096], [2.704, 2.467, 22.626], [3.923, 2.038, 18.309], [10.15, 9.451, 14.686], [8.569, 4.936, 18.099], [1.573, 5.788, 14.918], [5.14, 9.463, 22.567], [9.102, 4.212, 22.197], [5.146, 2.463, 22.574], [5.148, 5.967, 22.573], [7.951, 9.464, 22.632], [2.38, 4.217, 20.81], [6.249, 6.15, 19.009], [10.404, 3.845, 18.516], [10.352, 4.213, 20.611], [0.458, 7.811, 18.396], [9.823, 6.879, 13.939], [3.721, 5.786, 18.509], [1.621, 6.125, 13.217], [8.275, 3.699, 15.691], [8.714, 8.558, 12.487], [6.392, 7.375, 12.94], [8.699, 10.186, 16.4], [5.021, 5.116, 12.544], [0.258, 0.583, 13.922], [5.871, 7.705, 16.991]]}, "structure_after_r2SCAN": {"cell_angstrom": [10.5, 10.5, 28.0], "elements": "Si Si O O O O Si Si O Si Si Si O O Si O O O O O Si Si Si O Si Si O O Si Si O Si O O O O O Si Si O O O O O O O O O O O Si O Si O O O Si O O O Si O O O O O O O O Si Si O O O O O Hf Hf Hf O O O Hf O O O O O Hf O Hf O Hf O O O O Hf O O Hf O Hf Hf Hf O O Hf Hf O Hf O O O O O Hf O O O O O Hf Hf Hf O Hf O Hf O O O O O O Hf O O O O O Hf O Hf O O Al O O O Dy Dy Al O", "tags": "1110111010001000001010101001111100010000111001100100101001011110011001011121111112121222212121211222122211121122221211122121211222111122222211211111111111", "positions_angstrom": [[3.22, 0.073, 14.713], [8.118, 1.056, 9.332], [1.978, 5.746, 9.719], [2.651, 1.291, 7.364], [3.387, 9.065, 14.037], [6.576, 9.807, 12.428], [2.989, 8.358, 12.64], [8.625, 1.405, 6.254], [6.994, 4.46, 11.57], [2.862, 2.906, 7.294], [1.826, 6.92, 8.647], [10.411, 3.842, 6.204], [5.294, 5.812, 14.846], [6.499, 3.457, 7.528], [7.624, 4.631, 7.572], [4.256, 3.054, 6.373], [7.015, 5.874, 6.748], [8.949, 10.359, 5.832], [3.577, 6.843, 12.605], [7.37, 8.236, 5.706], [0.232, 0.539, 11.035], [3.783, 0.12, 7.401], [2.556, 4.248, 10.103], [3.461, 9.398, 6.37], [7.342, 8.426, 11.963], [7.291, 8.768, 8.912], [8.755, 1.414, 7.897], [4.766, 0.553, 14.838], [9.056, 2.588, 14.184], [7.912, 3.908, 10.41], [9.923, 1.348, 14.828], [10.311, 8.389, 13.191], [2.096, 7.242, 5.501], [6.136, 8.044, 8.022], [7.091, 1.838, 5.768], [0.987, 4.97, 12.186], [9.135, 4.276, 7.117], [0.604, 6.722, 5.988], [6.324, 7.329, 6.558], [3.176, 3.6, 8.753], [2.522, 0.09, 16.191], [0.237, 1.788, 12.133], [7.472, 2.367, 9.994], [7.843, 4.937, 9.135], [9.776, 2.42, 5.622], [7.296, 8.09, 10.383], [1.63, 8.351, 9.41], [1.421, 3.504, 6.787], [3.222, 7.095, 7.824], [9.441, 3.794, 10.87], [3.409, 7.758, 6.346], [8.639, 8.682, 7.953], [0.271, 3.568, 11.745], [4.869, 7.239, 5.837], [3.266, 9.227, 11.328], [10.0, 7.893, 5.723], [8.78, 8.806, 6.304], [1.537, 0.333, 10.118], [7.026, 10.352, 9.16], [3.676, 4.424, 11.227], [5.11, 4.235, 15.308], [1.394, 7.82, 12.728], [1.377, 3.229, 10.543], [5.224, 0.85, 7.177], [3.758, 9.966, 8.862], [9.996, 3.664, 13.41], [3.789, 4.035, 16.268], [0.204, 5.249, 5.368], [0.657, 6.54, 7.606], [2.562, 9.594, 9.893], [5.748, 2.313, 6.656], [9.351, 0.484, 10.244], [1.306, 5.625, 18.643], [6.68, 2.386, 18.688], [8.31, 2.238, 22.331], [0.319, 9.925, 12.248], [7.944, 2.883, 17.117], [4.953, 3.78, 18.233], [4.741, 7.502, 18.253], [4.294, 9.631, 18.149], [7.422, 9.255, 15.002], [3.06, 5.743, 22.324], [10.224, 5.35, 14.97], [10.751, 2.241, 22.274], [6.172, 3.931, 16.574], [8.312, 5.737, 22.326], [3.053, 9.242, 22.328], [10.705, 7.494, 20.317], [9.456, 7.49, 21.904], [2.215, 0.892, 13.797], [6.869, 9.238, 20.803], [9.582, 2.045, 17.73], [9.457, 0.487, 21.906], [0.436, 6.611, 16.432], [7.982, 3.985, 20.514], [8.21, 6.272, 15.645], [5.234, 3.436, 13.967], [4.203, 0.489, 21.904], [5.455, 0.488, 20.319], [7.984, 0.486, 20.518], [2.672, 0.489, 18.071], [5.456, 7.487, 20.317], [4.203, 7.491, 21.901], [4.206, 3.99, 21.905], [8.042, 6.585, 17.628], [6.834, 9.296, 18.71], [0.893, 4.111, 16.432], [1.62, 5.743, 20.798], [6.716, 7.264, 14.866], [2.821, 7.46, 17.305], [6.87, 5.737, 20.802], [7.983, 7.489, 20.516], [5.455, 3.988, 20.321], [10.707, 0.489, 20.318], [7.765, 1.851, 13.574], [10.752, 5.742, 22.271], [2.4, 5.544, 16.61], [7.244, 0.957, 16.506], [1.656, 2.226, 18.673], [2.733, 7.493, 20.509], [2.734, 0.492, 20.512], [1.505, 9.404, 18.672], [6.868, 2.235, 20.804], [6.564, 0.368, 14.066], [1.617, 9.243, 20.798], [9.334, 8.21, 17.686], [5.905, 0.406, 18.147], [10.747, 9.243, 22.273], [1.62, 2.241, 20.8], [3.058, 2.242, 22.329], [4.273, 1.835, 18.083], [10.435, 9.395, 14.536], [8.907, 4.715, 17.854], [1.928, 5.638, 14.635], [5.494, 9.238, 22.271], [9.456, 3.986, 21.901], [5.5, 2.238, 22.277], [5.502, 5.742, 22.277], [8.305, 9.238, 22.336], [2.734, 3.991, 20.514], [6.586, 5.826, 18.742], [10.731, 3.629, 18.206], [10.706, 3.987, 20.315], [0.799, 7.588, 18.115], [9.992, 6.868, 13.811], [4.035, 5.557, 18.262], [1.992, 6.056, 12.943], [8.664, 3.632, 15.375], [8.886, 8.51, 12.387], [6.598, 7.243, 12.846], [9.105, 10.046, 16.25], [5.241, 5.086, 12.43], [0.531, 0.549, 13.674], [6.153, 7.48, 16.828]]}, "notes_on_the_results": {"known_limit": "Where our DFT code holds a lanthanide's 4f shell in the core, it uses pslibrary's PAW files with an added f projector. That projector was set by agreement with VASP, so a repeat in VASP isn't wholly independent. "}, "run_times": ["melt and quench of 2 cells with the learned potential PET-MAD, 64 runs (154 atoms): 1,965 to 4,939 s each on 4 vCPUs (AMD EPYC, Intel Xeon).", "r²SCAN relaxation in our DFT code, 126 runs (154 atoms): 100 to 594 s each on 16 vCPUs (AMD EPYC, Intel Xeon).", "HSE06 single point in our DFT code, 4 runs (154 atoms): 413 to 609 s each on 16 vCPUs (AMD EPYC)."]}